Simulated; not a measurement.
{"formula": "K3Cd2RhO6", "space_group": "C2/m", "property": "electric field gradients and quadrupole couplings", "method": {"name": "r²SCAN", "program": "dft", "known_error": "In our tests on 74 crystals, none a known magnet or with a U, 83 quadrupole couplings lay typically 10% from the measured ones, but small ones can be far off, and in four salts with nearly degenerate d orbitals Fe's Mössbauer splittings were mostly 1.6 to 3 times too large."}, "notes": ["The gradients are for atoms at rest. Vzz is the tensor's principal value of largest size. A coupling is the size of eQVzz/h, for the isotope's tabulated quadrupole moment Q (Stone, IAEA, INDC(NDS)-0833, 2021). A site's number counts its element's sites in the structure's order.", "The gradients are those of the magnetic state, whose order, uneven filling of the orbitals or slight distortion can give a site a gradient or an asymmetry that the structure's symmetry forbids. Where it makes a site's atoms differ, the largest is given. An NQR line leaves out the hyperfine field of that order, which would split it.", "The remaining notes are on the crystal's structure and ground state.", "Without a U, r²SCAN can turn an insulating oxide or halide with moments into a metal.", "r²SCAN can give a metal moments that are too large, or that the real one lacks, and can choose the wrong order."], "caution": "Some of these results are doubtful; see the notes after them.", "structure": {"cell": {"a": 5.775, "b": 9.989, "c": 6.241, "beta": 107.99}, "sites": [["K", "2a", 0, 0, 0], ["K", "4g", 0, 0.3272, 0], ["Cd", "4h", 0, 0.1661, 0.5], ["Rh", "2d", 0, 0.5, 0.5], ["O", "4i", 0.2745, 0, 0.6866], ["O", "8j", 0.2066, 0.3552, 0.6839]], "relaxed_in": "r²SCAN", "starting_structure": "a calculated one from the Alexandria database"}, "values": {"sites": {"K1": {"Vzz_1e21_V_per_m2": -6.18, "asymmetry": 0.17, "Vzz_axis": "at 35° to its shortest bond (to O)", "isotope": "39K", "quadrupole_coupling_size_MHz": 9.01, "highest_NQR_line_MHz": 4.53}, "K2": {"Vzz_1e21_V_per_m2": -4.99, "asymmetry": 0.13, "Vzz_axis": "at 32° to its shortest bond (to O)", "isotope": "39K", "quadrupole_coupling_size_MHz": 7.28, "highest_NQR_line_MHz": 3.65}, "Cd": {"Vzz_1e21_V_per_m2": 7.85, "asymmetry": 0.08}, "Rh": {"Vzz_1e21_V_per_m2": null}, "O1": {"Vzz_1e21_V_per_m2": 7.12, "asymmetry": 0.05, "isotope": "17O", "quadrupole_coupling_size_MHz": 4.41, "highest_NQR_line_MHz": 1.32}, "O2": {"Vzz_1e21_V_per_m2": 7.11, "asymmetry": 0.09, "isotope": "17O", "quadrupole_coupling_size_MHz": 4.4, "highest_NQR_line_MHz": 1.32}}}, "ground_state": {"method": "r²SCAN", "program": "dft", "energy_above_hull_meV_per_atom": 0, "magnetic_order": "antiferromagnetic", "kind_of_order_is_decided_in_this_method": false}, "notes_on_the_results": {"notes": ["In 10²¹ V/m², Vzz comes out as +0.27 (asymmetry 0.61) at Rh. That isn't given as a value, since it changes much with the k-points.", "At Cd, O1 and O2, a coarser mesh of k-points may change the gradient by up to a quarter, or by 0.04 × 10²¹ V/m² where it is small.", "The remaining notes are on the crystal's structure and ground state.", "The magnetic order is undecided, since the lowest states are too close to rank with confidence.", "The ground state leaves out spin–orbit coupling, which is strong on Rh, and can change or remove the moments, and with them the order and any gap."]}, "run_times": {"this_property": ["r²SCAN single point with electric field gradients, 2 runs (24 atoms, spin-polarised): 2.3 min (605 k-points) and 2.5 min (288 k-points) on 16 vCPUs (Intel Xeon)."]}}